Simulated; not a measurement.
{"formula": "HfZrSi2", "space_group": "Amm2", "property": "Bader charges", "method": {"name": "r²SCAN, with Bader's analysis of the density", "program": "our DFT code", "known_error": "In our tests on over 100 crystals, our DFT code's and VASP's mean charges of an element differed by 0.01 e in the median, and by about 0.3 e at most, in perchlorates, where our DFT code's match a calculation with all the electrons."}, "notes": ["A Bader charge is not an oxidation state: in a salt it's usually smaller, and in an alloy it also counts how the atoms share the space.", "Our own script averages the atoms' charges, and gives any maximum of the density on a bond between two like atoms of a non-metal or metalloid to those atoms.", "Electrons between the atoms, as in an electride, count as an atom's unless the density has a maximum there.", "The values leave out spin–orbit coupling."], "values": {"mean_charges_e": {"Hf": 1.34, "Zr": 1.33, "Si": -1.33}, "mean_basin_volumes_Å3": {"Hf": 15.0, "Zr": 14.7, "Si": 19.6}}, "structure": {"cell": {"a": 3.743, "b": 3.732, "c": 9.871}, "sites": [["Hf", "2a", 0, 0, 0], ["Zr", "2b", 0.5, 0, 0.2911], ["Si", "2a", 0, 0, 0.7235], ["Si", "2b", 0.5, 0, 0.5668]], "relaxed_in": "r²SCAN", "starting_structure": "a calculated one from the Alexandria database"}, "ground_state": {"method": "r²SCAN", "program": "our DFT code", "energy_above_hull_meV_per_atom": 3, "magnetic_order": "none"}, "run_times": {"this_property": ["Our DFT code, r²SCAN single point with Bader charges (4 atoms, 3,240 k-points): 48 s on 4 vCPUs (AMD EPYC)."]}}